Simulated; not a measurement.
{"formula": "ZnInGeAs3", "space_group": "Cm", "property": "dielectric response", "method": {"name": "r²SCAN perturbation theory for the field, and r²SCAN+rVV10 finite displacements for the vibrations, at 0 K", "program": "dft", "known_error": "In our tests against measurements, in r²SCAN, electronic permittivities were typically 5% off (81 crystals)."}, "notes": ["HSE06, or a U, can also open a gap in a crystal that is really a metal, and an insulator's response then doesn't apply to it."], "caution": "The crystal's structure or ground state is in some doubt; see the notes after the results.", "structure": {"cell": {"a": 13.531, "b": 4.082, "c": 5.804, "beta": 115.29}, "sites": [["Zn", "2a", 0, 0, 0], ["In", "2a", 0.3321, 0, 0.3172], ["Ge", "2a", 0.662, 0, 0.6373], ["As", "2a", 0.1545, 0, 0.8793], ["As", "2a", 0.5065, 0, 0.229], ["As", "2a", 0.8328, 0, 0.5982]], "relaxed_in": "r²SCAN+rVV10", "starting_structure": "a calculated one from the Alexandria database"}, "values": {"static_permittivity": null, "electronic_permittivity": null, "ionic_permittivity": null, "refractive_index": null, "principal_refractive_indices": null, "birefringence": null, "reflectance_below_the_gap": null, "electronic_polarisability_Å3_per_formula_unit": null, "static_permittivity_tensor": null, "electronic_permittivity_tensor": null, "born_charges_e": null, "infrared_active_frequencies_cm-1": null, "permittivity_that_each_adds": null, "other_optical_frequencies_cm-1": null, "highest_polar_longitudinal_frequency_cm-1": null}, "ground_state": {"method": "r²SCAN+rVV10", "program": "dft", "energy_above_hull_meV_per_atom": 26, "magnetic_order": "none"}, "notes_on_the_results": {"notes": ["No permittivity is given. In r²SCAN+rVV10 the crystal has no gap, so it screens a steady field completely.", "The crystal has no gap in r²SCAN+rVV10, and a separate run found one of 0.31 eV in HSE06.", "The remaining notes are on the crystal's structure and ground state.", "The ground state's bands, in r²SCAN+rVV10, touch or overlap only slightly, and that functional can close a real gap."]}}